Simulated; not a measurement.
{"formula": "SrCaMnS3", "space_group": "Pnma", "property": "electric field gradients and quadrupole couplings", "method": {"name": "r²SCAN", "program": "dft", "known_error": "In our tests on 74 crystals, none a known magnet or with a U, 83 quadrupole couplings lay typically 10% from the measured ones, but small ones can be far off, and in four salts with nearly degenerate d orbitals Fe's Mössbauer splittings were mostly 1.6 to 3 times too large."}, "notes": ["The gradients are for atoms at rest. Vzz is the tensor's principal value of largest size. A coupling is the size of eQVzz/h, for the isotope's tabulated quadrupole moment Q (Stone, IAEA, INDC(NDS)-0833, 2021). A site's number counts its element's sites in the structure's order.", "The gradients are those of the magnetic state, whose order, uneven filling of the orbitals or slight distortion can give a site a gradient or an asymmetry that the structure's symmetry forbids. Where it makes a site's atoms differ, the largest is given. An NQR line leaves out the hyperfine field of that order, which would split it.", "The remaining notes are on the crystal's structure and ground state.", "r²SCAN can choose the wrong magnetic order, or give one to a crystal that really has none."], "caution": "Some of these results are doubtful; see the notes after them.", "structure": {"cell": {"a": 8.343, "b": 3.991, "c": 16.493}, "sites": [["Sr", "4c", 0.2309, 0.25, 0.0409], ["Ca", "4c", 0.0807, 0.25, 0.7801], ["Mn", "4c", 0.1196, 0.25, 0.3663], ["S", "4c", 0.0205, 0.25, 0.6002], ["S", "4c", 0.1799, 0.25, 0.2264], ["S", "4c", 0.3796, 0.25, 0.4211]], "relaxed_in": "r²SCAN", "starting_structure": "a calculated one from the Open Quantum Materials Database"}, "values": {"sites": {"Sr": {"Vzz_1e21_V_per_m2": -3.71, "asymmetry": 0.04, "isotope": "87Sr", "quadrupole_coupling_size_MHz": 27.4, "highest_NQR_line_MHz": 4.56}, "Ca": {"Vzz_1e21_V_per_m2": -0.82, "asymmetry": 0.8, "isotope": "43Ca", "quadrupole_coupling_size_MHz": 0.812, "highest_NQR_line_MHz": 0.162}, "Mn": {"Vzz_1e21_V_per_m2": -0.54, "asymmetry": 0.86, "Vzz_axis": "towards a neighbouring S", "isotope": "55Mn", "quadrupole_coupling_size_MHz": 4.34, "highest_NQR_line_MHz": 1.17}, "S1": {"Vzz_1e21_V_per_m2": 2.56, "asymmetry": 0.77, "isotope": "33S", "quadrupole_coupling_size_MHz": 4.29, "highest_NQR_line_MHz": 2.35}, "S2": {"Vzz_1e21_V_per_m2": 1.32, "asymmetry": 0.71, "isotope": "33S", "quadrupole_coupling_size_MHz": 2.22, "highest_NQR_line_MHz": 1.2}, "S3": {"Vzz_1e21_V_per_m2": 1.41, "asymmetry": 0.13, "isotope": "33S", "quadrupole_coupling_size_MHz": 2.36, "highest_NQR_line_MHz": 1.18}}}, "ground_state": {"method": "r²SCAN", "program": "dft", "energy_above_hull_meV_per_atom": 63, "magnetic_order": "antiferromagnetic"}, "notes_on_the_results": {"notes": ["By Löwdin's projections, Mn's d orbitals hold 5.43 electrons, and dxy + dx²−y² − (dxz + dyz)/2 − dz² is −0.01, with z along the axis of Vzz. These counts move charge from anions to cations, so they compare only between sites with like neighbours, and to about 0.03 electron. A positive imbalance makes Vzz more positive, but uneven p orbitals, which aren't counted, often outweigh it.", "Where the asymmetry is near 1, Vzz's sign and axis say little.", "The remaining notes are on the crystal's structure and ground state.", "Without a U, the gap in r²SCAN of a compound with moments on an open d shell can be several times too narrow."]}, "run_times": {"this_property": ["r²SCAN single point with electric field gradients (48 atoms, 48 k-points, spin-polarised): 62 s on 16 vCPUs (AMD EPYC).", "r²SCAN single point (48 atoms, 48 k-points, spin-polarised): 2.0 min on 16 vCPUs (AMD EPYC).", "Together these used 48 vCPU-minutes."]}}